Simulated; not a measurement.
{"formula": "KNd(CO3)2", "space_group": "Pmn2_1", "property": "spontaneous polarisation and its reversal", "method": {"name": "r²SCAN, by the Berry phase along a path from a relaxed non-polar structure, at 0 K", "program": "Our DFT code, with our own scripts for that structure, the path, the branch and the barrier", "known_error": "No measurement tests this route's polarisation, but those of 22 ferroelectric phases were typically 28% from the measured ones in our tests."}, "notes": ["The polarisation by this route is the change from the reference, a non-polar structure halfway to the reversed crystal, on the one branch that the Berry phase follows over 7 points of a path from there to the crystal, which are interpolated and not relaxed. It is the charge that this route carries, and one that moves other atoms, or turns whole molecules, can give another size or the opposite sign.", "The reference was relaxed with its symmetry held, and is given with its own axes, origin and order of sites.", "The shifts of the crystal's sites run from the reference to the crystal, and are measured from the mean of the O atoms.", "The reference is the top of the path. Another route could be easier.", "The ideal field comes from the path's steepest slope of the energy against the polarisation, with the whole crystal turning over at once. Real crystals switch at far lower fields, by moving the walls between domains, if they don't break down first.", "References were sought only in the crystal's primitive cell. An antipolar order that needs a larger cell wasn't tried, and could lie far lower, even below the crystal.", "The tests that give the known error had no compound of Nd.", "The remaining notes are on the crystal's structure and ground state.", "Nd is calculated as trivalent, with its 4f electrons held in the core, so their moment and levels are left out. Its PAW file is pslibrary's, regenerated with an added f projector that was set by agreement with VASP.", "The gap in r²SCAN is usually too narrow, but the 4f levels that are left out, above all Pr's and Tb's, can really lie inside a wide gap, and make the real one narrower still."], "caution": "Some of these results are doubtful; see the notes after them.", "structure": {"cell": {"a": 9.754, "b": 6.495, "c": 8.538}, "sites": [["K", "4b", 0.2377, 0.0456, 0], ["Nd", "2a", 0, 0.4666, 0.2325], ["Nd", "2a", 0, 0.5317, 0.7343], ["C", "2a", 0, 0.9091, 0.2305], ["C", "2a", 0, 0.9734, 0.7454], ["C", "4b", 0.2496, 0.5376, 0.9253], ["O", "2a", 0, 0.1048, 0.2122], ["O", "2a", 0, 0.1696, 0.7504], ["O", "2a", 0, 0.8667, 0.8729], ["O", "2a", 0, 0.8762, 0.6131], ["O", "4b", 0.1137, 0.8079, 0.2381], ["O", "4b", 0.1337, 0.4713, 0.4923], ["O", "4b", 0.1387, 0.4651, 0.984], ["O", "4b", 0.2455, 0.6164, 0.7863]], "relaxed_in": "r²SCAN", "starting_structure": "a calculated one from the Materials Project"}, "values": {"spontaneous_polarisation_μC_per_cm2": null, "switching_barrier_upper_bound_meV_per_atom": 366, "polar_well_depth_upper_bound_meV_per_atom": null, "ideal_switching_field_upper_bound_MV_per_cm": 240, "polarisation_by_this_route_μC_per_cm2": 35.2, "its_components_along_the_axes_μC_per_cm2": {"c": -35.2}, "quanta_between_branches_μC_per_cm2": {"c": 25.3}, "shifts_along_the_polarisation_Å": {"K": -0.04, "Nd1": 0.11, "Nd2": 0.1, "C1": 0.13, "C2": 0.0, "C3": 0.6, "O1": 0.29, "O2": -0.04, "O3": -0.04, "O4": 0.09, "O5": 0.07, "O6": 0.12, "O7": 0.01, "O8": -0.35}, "reference_band_gap_eV": 2.66, "reference_energy_above_the_crystal_meV_per_atom": 366, "reference_structure": {"space_group": "Pmmn", "origin_choice": 2, "cell": {"a": 9.108, "b": 9.281, "c": 6.592}, "sites": [["K", "4c", 0, 0, 0], ["Nd", "2a", 0.25, 0.25, 0.4041], ["Nd", "2b", 0.25, 0.75, 0.4057], ["C", "2a", 0.25, 0.25, 0.8529], ["C", "2b", 0.25, 0.75, 0.9691], ["C", "4d", 0, 0, 0.5], ["O", "2a", 0.25, 0.25, 0.047], ["O", "2b", 0.25, 0.75, 0.7768], ["O", "4e", 0.25, 0.1307, 0.752], ["O", "4e", 0.25, 0.5027, 0.3453], ["O", "4f", 0.6279, 0.25, 0.9289], ["O", "8g", 0.0108, 0.6193, 0.5538]]}}, "ground_state": {"method": "r²SCAN", "program": "our DFT code", "energy_above_hull_meV_per_atom": 0, "magnetic_order_without_4f_moments": "none"}, "notes_on_the_results": {"notes": ["The polarisation is given as this route's and not as the crystal's, since the route breaks covalent bonds of C and O, and so doesn't show that a field could reverse the crystal.", "The path has a gap at every point that was calculated.", "The reference lies so high that it says little of how firmly the crystal is polar, and no depth is given for the polar well.", "The search went on to far references, which take a large shear, or a shift of over 1.2 Å for some atom or 0.56 Å as a root mean square. Their paths' values are printed only for comparison, since a real crystal may well not switch by so long a route.", "A far one, in space group P2/c, lies 301 meV per atom above the crystal. Its unrelaxed path's barrier is 512 meV per atom, and it carries 60.5 μC/cm².", "A far one, in space group P222_1, lies 669 meV per atom above the crystal. Its unrelaxed path's barrier is 669 meV per atom, and it carries 60.5 μC/cm²."]}, "run_times": {"this_property": ["Our DFT code, r²SCAN relaxation, 5 runs (40 atoms): from 14 s (16 k-points, 2 steps) to 55 s (24 k-points, 15 steps) on 16 vCPUs (Intel Xeon), summing to 2.9 min.", "Our DFT code, r²SCAN single point, 3 runs (40 atoms, 72 k-points): 24 to 39 s each on 16 vCPUs (Intel Xeon), summing to 89 s.", "Our DFT code, r²SCAN single point with band energies, 7 runs (40 atoms): from 13 s (16 k-points, bands at 13 k-points) to 46 s (16 k-points, bands at 39 k-points) on 16 vCPUs (Intel Xeon), summing to 3.3 min.", "Our DFT code, r²SCAN single point with Berry-phase polarisation, 7 runs (40 atoms, 36 k-points): 54 to 68 s each on 4 vCPUs (Intel Xeon), summing to 7.5 min.", "Our DFT code, r²SCAN single point with Berry-phase polarisation, 21 runs (40 atoms): from 11 s (36 k-points) to 59 s (60 k-points) on 16 vCPUs, summing to 11 min.", "The learned potential PET-OMat, screening of polarisation-switching paths (40 atoms, 2 paths): 28 s on 4 vCPUs (AMD EPYC).", "Together these used 5.5 vCPU-hours."]}}